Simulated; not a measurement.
{"formula": "YBiTe3", "space_group": "P2_1/m", "property": "Bader charges", "method": {"name": "r²SCAN+rVV10, with Bader's analysis of the density", "program": "our DFT code", "known_error": "In our tests on over 100 crystals, our DFT code's and VASP's mean charges of an element differed by 0.01 e in the median, and by about 0.3 e at most, in perchlorates, where our DFT code's match a calculation with all the electrons."}, "notes": ["Sites are numbered by element in the order of the structure's list, and are given only where an element's atoms differ by 0.05 e or more.", "A Bader charge is not an oxidation state: in a salt it's usually smaller, and in an alloy it also counts how the atoms share the space.", "Our own script averages the atoms' charges, and gives any maximum of the density on a bond between two like atoms of a non-metal or metalloid to those atoms.", "The values leave out spin–orbit coupling.", "The remaining notes are on the crystal's structure and ground state.", "The ground state's two gaps alone don't show whether spin–orbit coupling has inverted the bands.", "Without spin–orbit coupling, the gap in r²SCAN+rVV10 of a compound of Pb, Bi or Po can be far wider than the real one, as it is in PbTe and Bi₂Te₃.", "With spin–orbit coupling a gap in r²SCAN+rVV10 is usually too narrow, unless the bands are inverted, so it needn't be nearer the real one than the gap without."], "caution": "The crystal's structure or ground state is in some doubt; see the notes after the results.", "values": {"mean_charges_e": {"Y": 1.85, "Bi": 0.82, "Te": -0.89}, "charges_of_unlike_sites_e": {"Te1": -1.11, "Te2": -0.44, "Te3": -1.13}, "mean_basin_volumes_Å3": {"Y": 16.4, "Bi": 26.9, "Te": 45.4}}, "structure": {"cell": {"a": 7.573, "b": 4.362, "c": 11.111, "beta": 101.67}, "sites": [["Y", "2e", 0.2341, 0.25, 0.4897], ["Bi", "2e", 0.3564, 0.25, 0.8558], ["Te", "2e", 0.5407, 0.25, 0.3454], ["Te", "2e", 0.7558, 0.25, 0.9869], ["Te", "2e", 0.9704, 0.25, 0.6698]], "relaxed_in": "r²SCAN+rVV10", "starting_structure": "a calculated one from the Alexandria database"}, "ground_state": {"method": "r²SCAN+rVV10", "program": "our DFT code", "energy_above_hull_meV_per_atom": 32, "magnetic_order": "none"}, "notes_on_the_results": {"notes": ["The remaining notes are on the crystal's structure and ground state.", "Another structure of this formula, one from the Materials Project in space group R3m, lies 6 meV per atom below the crystal."]}, "run_times": {"this_property": ["Our DFT code, r²SCAN+rVV10 single point with Bader charges (10 atoms, 120 k-points): 12 s on 16 vCPUs (AMD EPYC)."]}}